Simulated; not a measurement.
{"formula": "Ba2Ag15Ga2", "space_group": "R-3m", "property": "orbital make-up of the electronic states", "method": {"name": "r²SCAN, with Löwdin's projections of the states", "program": "our DFT code", "known_error": "In our tests on 61 crystals, our DFT code and VASP agreed within 0.05 eV on a centre and 1 point on a share nine times in ten, but another choice of orbitals often changes a share by 10 to 60% of itself, and typically moves a centre by 0.1 eV, or by 0.3 for an early metal's d and 0.7 for a metal's p."}, "notes": ["Our DFT code projects the states on free atoms' orbitals, made orthogonal by Löwdin's method, and our own script averages over energy, so counts and shares are approximate.", "A shell's centre is the mean energy of the middle 80% of its filled states, over all its element's atoms, and its marks are the means around their 10% and 90% points. Its count includes its share of the bonds, so a formally empty shell has one too.", "Energies are from the Fermi level, and states are counted down to −12 eV, or −17 for Ba 5p, Ga 4s and Ga 4p. A shell may have gaps between its marks, so its centre is a mean and needn't be a level. Weight in a distant band can pull a mark far out, and the centre too.", "Densities of states are of both spins, and are converged to about 5%, except beside narrow peaks and in dips. Those at the Fermi level are averaged over about 0.1 eV, so beside a steep edge they take in its tail.", "The empty d shell of Ba is projected on for the shares, and not for the counts.", "The d shell of Ba is wide enough to take in part of the neighbours' states, so its weight at the Fermi level can be too high.", "These states are calculated without spin–orbit coupling, which would split Ba 5p."], "caution": "Some of these results are doubtful; see the notes after them.", "structure": {"cell": {"a": 9.794, "c": 14.165}, "sites": [["Ba", "6c", 0, 0, 0.3414], ["Ag", "9d", 0.5, 0, 0.5], ["Ag", "18f", 0.3007, 0, 0], ["Ag", "18h", 0.1642, 0.8358, 0.1778], ["Ga", "6c", 0, 0, 0.09]], "relaxed_in": "r²SCAN", "starting_structure": "a calculated one from the Alexandria database"}, "values": {"filled_shells": {"Ba 5p": {"electrons_per_atom": 6.0, "centre_eV": -13.98, "lower_mark_eV": -14.0, "upper_mark_eV": -13.8}, "Ag 4d": {"electrons_per_atom": 9.9, "centre_eV": -4.88, "lower_mark_eV": -6.1, "upper_mark_eV": -3.7}, "Ga 4s": {"electrons_per_atom": 1.5, "centre_eV": -5.74, "lower_mark_eV": -8.4, "upper_mark_eV": -1.6}, "Ga 4p": {"electrons_per_atom": 2.5, "centre_eV": -2.98, "lower_mark_eV": -6.4, "upper_mark_eV": -0.3}}, "states_at_the_fermi_level_per_eV_per_atom": 0.4, "mean_states_per_eV_per_atom_in_ranges_from_the_fermi_level": {"−1.5 to 0 eV": 0.29, "−0.3 to 0 eV": 0.33, "0 to 0.3 eV": 0.39, "0 to 1.5 eV": 0.41}, "shares_at_the_fermi_level_percent": {"Ga 4p": 20, "Ba 5d": 19, "Ag 4d": 10, "Ga 4s": 2, "the rest": 49}, "states_at_the_fermi_level_per_eV_per_atom_of_its_element": {"Ba 5d": 0.73, "Ag 4d": 0.052, "Ga 4s": 0.065, "Ga 4p": 0.77}}, "ground_state": {"method": "r²SCAN", "program": "our DFT code", "energy_above_hull_meV_per_atom": 57, "magnetic_order": "none"}, "notes_on_the_results": {"notes": ["Within 1.5 eV of the Fermi level the density of states, per eV and atom and averaged over about 0.1 eV, is highest (0.46) at +0.45 eV. Within 1.5 eV of the Fermi level it is lowest (0.21) at −0.95 eV.", "The rest of the states lies in shells that aren't named, such as most elements' outer s, or in no orbital, as between the atoms. At the Fermi level it is so large that the named shells are a poor description. Most metals' empty p shells aren't projected on, so their neighbours' counts and shares take in part of that weight."]}, "run_times": {"this_property": ["Our DFT code, r²SCAN single point with density of states, 2 runs (19 atoms, 5×5×5 k-mesh, 9×9×9 k-mesh for the density of states): 93 to 97 s each on 16 vCPUs (Intel Xeon).", "Of these, the runs added for the analysis of the shells (methods run: r²SCAN) used 25 vCPU-minutes.", "Of these, the runs added for the analysis of the Fermi level (methods run: r²SCAN) used 26 vCPU-minutes.", "A calculation may also rest on runs that weren't added for it."]}}